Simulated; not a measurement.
{"formula": "CaLaAgF6", "space_group": "P3", "property": "piezoelectric response", "method": {"name": "r²SCAN, from the Berry phases and stresses of strained cells, the Born charges and the vibrations at Γ, at 0 K", "program": "dft", "known_error": "In our tests of r²SCAN on three crystals like wurtzite, d₃₃ was 2 to 20% from the measured one, and a soft crystal's coefficients, or those whose electrons' and atoms' parts largely cancel, can be much further off."}, "notes": ["The coefficients are the independent ones of one domain, in Voigt's notation, with x along a and y in the plane of a and b. e is for a held strain, and d for a free crystal. Both change sign in the inverted crystal.", "The remaining notes are on the crystal's structure and ground state.", "r²SCAN puts Cu's and Ag's filled d levels too high, so such a compound's gap is typically 1 to 2 eV too narrow, and can close."], "caution": "Some of these results are doubtful; see the notes after them.", "structure": {"cell": {"a": 6.218, "c": 3.694}, "sites": [["Ag", "1a", 0, 0, 0], ["Ca", "1b", "1/3", "2/3", 0.398], ["La", "1c", "2/3", "1/3", 0.8902], ["F", "3d", 0.0885, 0.6808, 0.8964], ["F", "3d", 0.3902, 0.0828, 0.3924]], "relaxed_in": "r²SCAN", "starting_structure": "a calculated one, made by putting other elements into a structure from the Materials Project or the Crystallography Open Database and relaxing it with the learned potential PET-OMat"}, "values": {"largest_longitudinal_e_C_per_m2": null, "largest_longitudinal_d_pC_per_N": null, "largest_shear_d_pC_per_N": null, "size_of_hydrostatic_d_pC_per_N": null, "largest_longitudinal_g_mV_m_per_N": null, "largest_thickness_coupling_k2_percent": null, "largest_shear_thickness_coupling_k2_percent": null, "largest_clamped_film_e31f_C_per_m2": null, "largest_harvesting_figure_GPa": null, "e_C_per_m2": null, "d_pC_per_N": null}, "ground_state": {"method": "r²SCAN", "program": "dft", "energy_above_hull_meV_per_atom": 15, "magnetic_order": "none"}, "notes_on_the_results": {"notes": ["The numbers that follow are only as calculated, and are too unsure to count as results. A small error in the forces would change the coefficients e by more than a quarter, mostly through the vibration at 17 cm⁻¹. That vibration's kinetic energy is 73% Ag and 15% La.", "Piezoelectric stress coefficients, with x along a and y in the plane of a and b: e₁₁ = −0.21, e₁₄ = 0.02, e₁₅ = −0.02, e₂₂ = 0.10, e₃₁ = 0.80 and e₃₃ = 2.23 C/m². Strain coefficients, for a free crystal, as calculated but too unsure to count: d₁₁ = −3.5, d₁₄ = 0.4, d₁₅ = −0.3, d₂₂ = 1.7, d₃₁ = −0.8 and d₃₃ = 22.1 pC/N.", "Elastic constants, with the atoms free and no field: C₁₁ = 124, C₁₂ = 64.9, C₁₃ = 42.9, C₃₃ = 104, C₄₄ = 35.1, C₁₄ = 0.0 and C₁₅ = 1.6 GPa.", "The longitudinal e is largest in size along c, at +2.23 C/m². Of that, +0.01 comes from the electrons with the atoms held, and +2.22 from the atoms' shifts, which follow the vibration at 17 cm⁻¹ (73% Ag and 15% La, by kinetic energy).", "The coupling k² of a plate's longitudinal thickness vibration is too unsure to count as a result, since a strain or a vibration is so soft that a small error in its stiffness would change it by more than a quarter. A shear thickness vibration's k² is too unsure to count as a result, since a small error in the forces would change it by more than a quarter.", "A clamped film's transverse coefficient e₃₁,f is too unsure to count as a result, since a small error in the forces would change it by more than a quarter.", "The strain coefficients d are too unsure to count one by one, since together they would change by more than a quarter with C₁₁, C₂₂, … C₆₆ each 1 GPa stiffer and the vibrations stiffer by their likely error. Most of that change comes from the vibrations, the lowest of which is at 17 cm⁻¹. So stiffened, the largest longitudinal d would be 11.5 pC/N and the largest shear coefficient would be 11.4 pC/N. A plate's largest voltage coefficient g is less sensitive, and is 83.8 mV m/N in size, with the field along c. The hydrostatic coefficient is too unsure to count as a result, since a small error in the forces would change it by more than a quarter. For a field along the polar axis, in whichever sense gives the larger result, the least of the three principal strain coefficients is −0.8 pC/N. That is no further from zero than its error of 0.8 pC/N, so its sign isn't settled.", "Those oversensitive figures came out as follows: the longitudinal k² 18.1%, the shear k² 6.6%, e₃₁,f 0.82 C/m², e₃₁,f²/ε 5.4 GPa, the largest longitudinal d 22.1 pC/N, the largest shear coefficient 19.8 pC/N and the hydrostatic coefficient 20.6 pC/N.", "The lowest vibration at Γ, at 17 cm⁻¹, is too near zero to tell whether the crystal would distort."]}, "run_times": {"this_property": ["r²SCAN DFPT Γ-point phonons, permittivity and Born charges with their ground state (9 atoms, 72 k-points, further k-points of its own for the field's response): 23 s on 16 vCPUs (AMD EPYC).", "r²SCAN single point with Berry-phase polarisation, 5 runs (9 atoms, 112 k-points): 10 to 21 s each on 4 vCPUs (AMD EPYC), summing to 81 s.", "Together these used 12 vCPU-minutes."]}}